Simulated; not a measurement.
{"formula": "BaPdGaAl", "space_group": "R3m", "property": "optical response and colour of a metal", "method": {"name": "r²SCAN", "program": "dft", "known_error": "In our tests on 21 metals, its reflectance near 633 nm missed the measured one by 4 percentage points in the median, but by 19 to 28 in copper, TiN and AuAl₂, and in an earlier test by 38 in VN."}, "notes": ["The spectrum is that of independent particles, without local fields or spin–orbit coupling. The free electrons' damping isn't calculated, but taken as 0.1 eV. The transitions between bands are smeared by 0.1 eV, and their lifetimes, which would smooth peaks and dips, are left out.", "These are the figures of the magnetic order that is given, and can change much with that order. The plasma energy and colour can be far off if the moments are false.", "The lowest plasmon is taken as the first energy at which ε₁ rises through zero with an ε₂ under 2, or under 5 if that zero is sharp. The strongest peak of energy loss can lie far higher. Over 8 eV ε₁ often grazes zero, so the plasmon can be many eV wide, and another zero could have counted. Its energy hasn't been tested against measurement."], "caution": "The crystal's structure or ground state is in some doubt; see the notes after the results.", "values": {"unscreened_plasma_energy_of_free_electrons_eV": 4.59, "least_unscreened_plasma_energy_over_polarisations_eV": 2.53, "polarisation_of_plasmon_and_onset": "across c", "lowest_plasmon_eV": 11.0, "interband_onset_eV": null, "reflectance_percent": {"450 nm": 31, "550 nm": 48, "633 nm": 51, "650 nm": 51}, "permittivity_at_633_nm": {"ε1": -3.3, "ε2": 7.1}, "dip_in_reflectance": {"wavelength_nm": 420, "reflectance_percent": 28}, "interband_ε2": {"0.5 eV": 59, "0.75 eV": 32, "1 eV": 17, "1.25 eV": 12, "1.5 eV": 8.5, "2 eV": 6.5, "3 eV": 5.8, "5 eV": 5.4}, "plasmonic_quality_−ε1/ε2_at_633_nm": 0.47, "colour_CIELAB": {"L*": 74, "a*": -3, "b*": 17, "C*": 18}, "sunlight_absorbed_by_an_opaque_piece_percent": 45, "daylight_through_a_10_nm_film_percent": 47, "width_of_hyperbolic_range_eV": 0.0, "absorption_of_a_small_sphere_in_water_um2_per_um3": {"400 to 700 nm": 28, "700 to 1350 nm": 8.1}, "mean_interband_ε2_from_800_to_2500_nm": 23}, "structure": {"cell": {"a": 4.352, "c": 18.241}, "sites": [["Ba", "3a", 0, 0, 0], ["Pd", "3a", 0, 0, 0.4964], ["Ga", "3a", 0, 0, 0.1979], ["Al", "3a", 0, 0, 0.8059]], "relaxed_in": "r²SCAN", "starting_structure": "a calculated one from the Alexandria database"}, "ground_state": {"method": "r²SCAN", "program": "dft", "energy_above_hull_meV_per_atom": 93, "magnetic_order": "ferromagnetic", "kind_of_order_is_decided_in_this_method": false}, "notes_on_the_results": {"notes": ["A reflectance is a flat surface's at normal incidence, and the colour is that of its mirror reflection in daylight. They and ε are means over polarisations. The film is free-standing, and the sunlight is AM1.5G. The sphere is far smaller than the wavelength, and a value for a range is a mean over photon energy. The dip is the lowest clear local minimum from 390 to 750 nm, and its place is only rough.", "The crystal is so anisotropic that the film is calculated from the whole tensor of ε, and not from its mean. The film's value is the daylight that passes through flat grains which are much wider than the wavelength, averaged over all their orientations, for unpolarised light that falls face on. A single crystal 10 nm thick would pass 43 to 52%, depending on its orientation. A film whose grains are far smaller than its thickness would pass 48%, by Bruggeman's effective medium. We haven't tested either model of the grains against a measured film, and grains of a size between them can give a value outside both.", "The free electrons' plasma energy is 4.59 eV (5.3 across c and 2.5 along c). The plasmon is given for light polarised across c, where the crystal conducts best. That polarisation's ε₁ first rises through zero at 2.81 eV, but with an ε₂ of 4.6 that is too damped to count as a plasmon. With such a loss a zero counts only if its width is under a fifth of its energy, and this one's width is 1.02 eV. The lowest zero that is sharp, or has little loss, is the plasmon at 11.00 eV.", "Up to 8 eV, the mean ε₂ of the transitions between bands has local peaks of 60 at 0.4 eV and 9.2 at 3.7 eV. For light polarised across c, the ε₂ of the transitions between bands is already over 1 at 0.3 eV, the lowest energy that is looked at, so no onset is given. A clear window, in which it stays under 1 just above the plasmon, is looked for only where the plasmon lies under 5 eV.", "At 633 nm, by axis, ε is −7.8 + 8.4i across c and 5.6 + 4.5i along c. Depending on the polarisation, it reflects 64% across c and 24% along c, a contrast of 41 points by the unrounded values.", "Between 0.5 and 5 eV, a small sphere of it in water absorbs with its most prominent peak at 2.60 eV, where its cross-section for each volume is 41 μm² per μm³ and ε is −2.1 + 4.7i for the polarisation that absorbs most. By 5 eV that cross-section has risen further, to 84. The sphere's plasmon needs ε₁ near −3.5 and a small ε₂.", "From 1.27 eV to 2.81 eV, ε₁ is negative for one polarisation and positive for another, and that is the widest of several such stretches. But to count as hyperbolic it has to be larger in size than ε₂ in both, and no such range is 0.05 eV wide. Within that stretch it comes nearest at 1.81 eV, where ε is −8.7 + 9.1i across c and 4.5 + 4.6i along c.", "The remaining notes are on the crystal's structure and ground state.", "The magnetic order is undecided, since a rougher run with opposed spins, which are slight within the atomic spheres, ended near or below parallel spins and wasn't followed up. DFT often gives a metal weak moments that the real one lacks, so this one's may not be real."]}, "run_times": {"this_property": ["r²SCAN single point with independent-particle optics (4 atoms, 2,560 k-points, 62 bands, k·p interpolation between the k-points, spin-polarised): 81 s on 16 vCPUs (Intel Xeon)."]}}